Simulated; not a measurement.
{"property": "XPS core-level shifts at a defect", "host": "4H-SiC", "formula": "SiC", "space_group": "P6_3mc", "defect": "an interstitial Fe", "symbol": "Fe_i(+2)", "charge": 2, "series": ["Core-level shifts of Fe in 4H-SiC", "Core-level shifts of the host's atoms around an interstitial guest in 4H-SiC"], "method": "Every value is calculated by DFT, and not measured, in the plane-wave PAW program VASP 6.6.1. The cell has 160 sites, on a lattice from r²SCAN in our DFT code, with one mean-value k-point, a cutoff of 410 eV and the PAW files C, Fe and Si_GW. The start is the lowest state of this charge in an earlier search of many sites, shapes and spins, in r²SCAN and HSE06. Its relaxation is in the meta-GGA r²SCAN, as a closed shell. That state's bonds, charges and core levels are used to choose at most three atoms, within 5.5 Å of the defect. On that structure, r²SCAN, the screened hybrid HSE06 and the GGA PBEsol give each one's binding energy as the difference of two total energies (ΔSCF), without and with a whole core hole. Its electron leaves the cell, the valence electrons relax, and the atoms and the other core electrons are held. The hole has no spin, and there is no spin–orbit coupling. Such an energy holds a constant of the PAW file, so only its shift is given, from a reference in the same supercell. Our own code aligns each cell with the perfect one by its far atoms' core levels, and takes out the potential of a charged defect's images, as Kumagai and Oba's point charges (Phys. Rev. B 89, 195205) in the crystal's calculated static permittivity. Bader charges are from critic2, with the smooth valence density summed in the whole density's basins, so they can differ from all-electron ones. The warm-ups start from neutral atoms' density, which in a charged cell draws a harmless warning from VASP's mixer (BRMIX).", "definitions": "A positive shift is to a higher binding energy. It's that between two peaks of one sample, with one Fermi level, in the limit of few defects. A defect that moves the Fermi level also moves all the peaks together, which isn't counted. A charged defect's own potential is counted, with no screening by free carriers or by a nearby defect of the other sign. The initial-state part is from the Kohn–Sham core level in the ground state, and the screening part is the rest, which is negative where the electrons screen the hole better than at the reference. The final state is the one that an SCF with a closed shell reached, and there are no satellites, widths or intensities. Few atoms lie beside a dilute defect, so a shift doesn't show that its peak could be seen. A small v is a vacancy.", "lab_check": "This method missed its lab check, whose mark was a mean miss of 25%. On 36 shifts of a host's atom with one or two known bonds changed, r²SCAN's mean miss was 0.63 eV, or 56% of the measured shifts' mean size (59% in HSE06 and 52% in PBEsol). Of the 34 that were measured at 0.3 eV or more, it gave 33 the right sign and 1 almost no shift, but it gave the smaller shift of Si–H in silicon the wrong sign. All are lines of O, C, Si, Ge or As, so no metal's line was checked, and none was measured at a lone defect in a bulk crystal. They are of the same bond at a surface, at an interface or in a film, where its strain, screening and charge differ. Our shift was too large in 13 of the 14 where our defect was charged (mostly O–H), and too small in 15 of the 22 where it was neutral. On 6 shifts between two forms of a guest, mostly in heavily doped or implanted samples, r²SCAN's mean miss was 2.55 eV (89%), with every sign right. Most of that miss is from two shifts in SiO₂ between forms of opposite charge, which it made about 2.5 times too large.", "known_error": "In our tests in r²SCAN, a cell about twice as large moved 35 shifts at 16 charged defects by a mean 0.02 eV (1.5% of their mean size) and at most 0.08, and 12 shifts at 6 neutral ones by a mean 0.04 eV (6%) and at most 0.15, at a deep defect in silicon. A cutoff of 600 eV with harder PAW files for the light elements moved 20 shifts by a mean 0.01 eV (0.7%). Like atoms' core levels in the perfect cells differ by up to 0.04 eV, and mostly by under 0.01, so a shift of under 0.1 eV means little. Searching 47 defects again, with three times the random moves, found a state that was over 0.1 eV lower at 5 of their 154 stable charges (3%), all in oxides.", "notes": ["A list of an atom's neighbours stops at twelve or fourteen, and may skip mere contacts, so more atoms can lie within its range of lengths.", "In our tests on a few gas molecules, the frozen core of this PAW file for Si made Si 2p shifts about 10% larger than all-electron ΔSCF's in PySCF with bonds to F or Cl, and about 20% with bonds to O."], "lines": [{"line": "Fe 2p", "atom": "Fe1", "which": "the defect's own Fe", "neighbours_in_r²SCAN": "6 Si at 2.11 to 2.62 Å and 6 C at 2.13 to 2.18 Å", "Bader_charge_in_r²SCAN_e": 0.39, "against": "the line of Fe_i(-2) in the same crystal", "note": "With the hole the far atoms feel only part of the charge that they do of a hole in the perfect crystal (61% in PBEsol). So some charge may have fallen towards that hole, or another final state may lie close by, and this shift is less sure.", "shift_eV": {"r²SCAN": 4.92, "HSE06": 5.82, "PBEsol": 4.27}, "agreement_between_methods": "The three methods agree on the sign. They span 1.55 eV, or 31% of their mean size.", "parts_in_r²SCAN_eV": {"initial_state": 4.33, "screening": 0.59}, "alignment_and_images_included_in_r²SCAN_eV": 1.32, "reference_sites_in_r²SCAN": [{"neighbours": "4 C at 2.01 to 2.03 Å and 6 Si at 2.20 to 2.22 Å", "Bader_charge_e": -0.55}]}, {"line": "Si 2p", "atom": "Si4", "which": "the Si whose bonds the defect changes most, or one of several such, which is on or near a site of its own, 2.1 Å from the nearest part of the defect", "neighbours_in_r²SCAN": "4 C at 1.79 to 1.96 Å and 1 Fe at 2.11 Å", "Bader_charge_in_r²SCAN_e": 2.68, "against": "the line of Si on the same kind of site in the perfect crystal", "shift_eV": {"r²SCAN": 1.24, "HSE06": 1.36, "PBEsol": 1.15}, "shift_from_the_mean_line_of_all_its_sites_eV": {"r²SCAN": 1.26, "HSE06": 1.38, "PBEsol": 1.17}, "agreement_between_methods": "The three methods agree on the sign. They span 0.21 eV, or 17% of their mean size.", "parts_in_r²SCAN_eV": {"initial_state": 1.36, "screening": -0.12}, "alignment_and_images_included_in_r²SCAN_eV": 0.71, "reference_sites_in_r²SCAN": [{"share": 0.5, "neighbours": "4 C at 1.88 to 1.89 Å", "Bader_charge_e": 2.74, "shift_from_the_mean_eV": -0.02}, {"is_this_atom's": true, "share": 0.5, "neighbours": "4 C at 1.89 to 1.90 Å", "Bader_charge_e": 2.73, "shift_from_the_mean_eV": 0.02}]}, {"line": "C 1s", "atom": "C9", "which": "the C whose bonds the defect changes most, or one of several such, which is on or near a site of its own, 2.2 Å from the nearest part of the defect", "neighbours_in_r²SCAN": "4 Si at 1.92 to 1.95 Å and 1 Fe at 2.18 Å", "Bader_charge_in_r²SCAN_e": -2.54, "against": "the line of C on the same kind of site in the perfect crystal", "shift_eV": {"r²SCAN": 1.46, "HSE06": 1.51, "PBEsol": 1.42}, "shift_from_the_mean_line_of_all_its_sites_eV": {"r²SCAN": 1.48, "HSE06": 1.53, "PBEsol": 1.45}, "agreement_between_methods": "The three methods agree on the sign. They span 0.09 eV, or 6% of their mean size.", "parts_in_r²SCAN_eV": {"initial_state": 1.66, "screening": -0.2}, "alignment_and_images_included_in_r²SCAN_eV": 0.71, "reference_sites_in_r²SCAN": [{"share": 0.5, "neighbours": "4 Si at 1.88 to 1.90 Å", "Bader_charge_e": -2.73, "shift_from_the_mean_eV": -0.03}, {"is_this_atom's": true, "share": 0.5, "neighbours": "4 Si at 1.89 Å", "Bader_charge_e": -2.73, "shift_from_the_mean_eV": 0.03}]}], "structure_in_r²SCAN": {"shape": "One Fe lies between the sites, with 6 Si at 2.11 to 2.62 Å and 6 C at 2.13 to 2.18 Å.", "largest_force_eV_per_Å": 0.02, "triplet_above_the_closed_shell_at_this_structure_and_k_point_eV": 0.94, "nearest_and_most_shifted_atoms": {"columns": "atom, x, y and z (Å from the defect's middle), Bader charge (e), and initial-state shift (eV; C 1s, Fe 2p and Si 2p) from its own site in the perfect crystal, or for one of the defect's own atoms from its reference", "rows": ["Fe1 0.000 0.000 0.000 +0.39 +4.33", "Si2 -0.005 -1.969 -0.756 +2.69 +1.35", "Si3 -1.707 0.982 -0.756 +2.69 +1.35", "Si4 1.705 0.986 -0.757 +2.68 +1.36", "C5 1.524 0.882 1.192 -2.62 +1.44", "C6 -0.004 -1.764 1.194 -2.62 +1.45", "C7 -1.529 0.882 1.192 -2.62 +1.45", "C8 1.516 -0.878 -1.295 -2.54 +1.65", "C9 0.000 1.753 -1.295 -2.54 +1.66", "C10 -1.519 -0.877 -1.293 -2.54 +1.65", "Si11 1.579 -0.913 1.868 +2.74 +0.95", "Si12 -0.001 1.828 1.869 +2.74 +0.95", "Si13 -1.585 -0.915 1.869 +2.74 +0.96", "Si14 3.087 -1.782 -0.671 +2.72 +0.76", "Si15 -0.001 3.567 -0.670 +2.72 +0.76", "Si16 -3.091 -1.784 -0.669 +2.72 +0.77"]}, "references": {"Fe_i(-2)": "One Fe lies between the sites, with 4 C at 2.01 to 2.03 Å and 6 Si at 2.20 to 2.22 Å."}, "primitive_cell_Å": ["3.0779 0.0000 0.0000", "-1.5390 2.6655 0.0000", "0.0000 0.0000 10.0772"], "supercell_matrix": [[0, 4, 0], [2, -1, -1], [-5, -2, 0]], "nearest_image_Å": 12.3}, "run_times": ["r²SCAN relaxation in VASP, with core levels and a triplet's single point, 2 runs (161 atoms): 569 to 583 s each on 16 vCPUs (AMD EPYC, Intel Xeon).", "r²SCAN relaxation of the perfect cell in VASP, with core levels and Bader charges (160 atoms): 369 s on 16 vCPUs (AMD EPYC).", "r²SCAN single point in VASP, and its Bader charges in critic2, 3 runs (160 to 161 atoms): 228 to 230 s each on 16 vCPUs (AMD EPYC, Intel Xeon).", "r²SCAN single points without a core hole and with each, in VASP, from a semilocal warm-up, 4 runs (160 to 161 atoms): 379 to 1,468 s each on 16 vCPUs (AMD EPYC, Intel Xeon).", "HSE06 single point without a core hole, in VASP, from a semilocal warm-up, 3 runs (160 to 161 atoms): 651 to 4,635 s each on 16 vCPUs (AMD EPYC, Intel Xeon).", "HSE06 single point with a core hole, in VASP, from a semilocal warm-up, 8 runs (160 to 161 atoms): 397 to 4,427 s each on 16 vCPUs (AMD EPYC, Intel Xeon).", "PBEsol single points without a core hole and with each, in VASP, from a semilocal warm-up, 4 runs (160 to 161 atoms): 191 to 770 s each on 16 vCPUs (AMD EPYC, Intel Xeon).", "PBEsol single point without a core hole, in VASP, from a semilocal warm-up (160 atoms): 72 s on 16 vCPUs (AMD EPYC)."]}